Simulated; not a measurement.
{"formula": "Cu2NiGeTe4", "space_group": "I-42m", "property": "relaxed structure and formation energy", "method": {"name": "r²SCAN+rVV10", "program": "dft"}, "notes": ["A learned potential took the relaxation's first steps, and DFT finished it. No distortion of lower symmetry was looked for, except any that an order of spins or orbitals brings, so the crystal may be unstable against one.", "The values with spin–orbit coupling rest on a further run, with no atom moved and the spins started along c. All the others leave it out.", "The hull is built from a list of measured and predicted phases of these elements, in the same method. Most of those were relaxed by a learned potential and then loosely by DFT, which in a few left the potential's cell as it was.", "In our tests the cohesive energies of 22 transition metals missed by 0.4 eV per atom on average, and a compound carries its elements' errors in proportion.", "The states at the Fermi level are averaged over about 0.1 eV.", "Our list of phases has no other structure of this formula, so none was compared."], "caution": "Some of these results are doubtful; see the notes after them.", "values": {"formation_energy_eV_per_atom": -0.088, "energy_above_hull_meV_per_atom": 75, "cohesive_energy_eV_per_atom": 3.49, "band_gap_eV": 0.0, "states_at_fermi_level_per_eV_per_atom": 0.57, "unenhanced_sommerfeld_coefficient_mJ_per_K2_per_mol_of_atoms": 1.33, "density_g_per_cm3": 6.29, "volume_Å3_per_atom": 25.36, "magnetic_order": "antiferromagnetic", "kind_of_order_is_decided_in_this_method": false, "net_moment_μB_per_formula_unit": 0.0, "formation_energy_with_spin_orbit_eV_per_atom": -0.082, "band_gap_with_spin_orbit_eV": 0.0, "states_at_fermi_level_with_spin_orbit_per_eV_per_atom": 0.56, "dimensions_of_bonding": 3, "is_polar": false, "nearest_neighbours_Å": {"Ni–Te": 2.47, "Cu–Te": 2.53, "Ge–Te": 2.65}, "neighbours": {"Cu": "4 Te at 2.53 Å [CuTe₄ tetrahedron]", "Ni": "4 Te at 2.47 Å [NiTe₄ tetrahedron]", "Ge": "4 Te at 2.65 Å [GeTe₄ tetrahedron]", "Te": "1 Ni at 2.47 Å, 2 Cu at 2.53 Å and 1 Ge at 2.65 Å"}, "lowest_mixture_of_other_formulas": [{"formula": "Cu3GeTe4", "space_group": "I-42m", "share_of_atoms": 0.667, "formation_energy_eV_per_atom": -0.117, "structure_is_by_analogy": true}, {"formula": "NiTe2", "space_group": "P-3m1", "share_of_atoms": 0.25, "formation_energy_eV_per_atom": -0.245, "structure_is_from": "the Materials Project"}, {"formula": "NiGe", "space_group": "Pnma", "share_of_atoms": 0.083, "formation_energy_eV_per_atom": -0.285, "structure_is_from": "the Materials Project"}], "energy_above_that_mixture_meV_per_atom": 75}, "structure": {"cell": {"a": 5.91, "c": 11.618}, "sites": [["Cu", "4d", 0, 0.5, 0.25], ["Ni", "2a", 0, 0, 0], ["Ge", "2b", 0, 0, 0.5], ["Te", "8i", 0.237, 0.237, 0.1276]], "relaxed_in": "r²SCAN+rVV10", "before_relaxation": {"source": "a calculated one from the Open Quantum Materials Database", "space_group": "I-42m", "cell": {"a": 5.95, "c": 11.949}, "sites": [["Cu", "4d", 0, 0.5, 0.25], ["Ni", "2a", 0, 0, 0], ["Ge", "2b", 0, 0, 0.5], ["Te", "8i", 0.2334, 0.2334, 0.1276]]}}, "notes_on_the_results": {"notes": ["Through its 4 Te, Cu shares corners with 4 Cu (Cu–Te–Cu 111°), 4 Ni and 4 Ge. Through its 4 Te, Ni shares corners with 8 Cu and 4 Ge. Through its 4 Te, Ge shares corners with 8 Cu and 4 Ni.", "The formation energy is relative to fcc Cu, ferromagnetic fcc Ni, diamond Ge and trigonal Te.", "The magnetic order is undecided, since the lowest states are too close to rank with confidence. DFT often gives a metal weak moments that the real one lacks, so this one's may not be real."], "on_the_method": {"known_error": "On compounds with a large volume per atom in our tests, it missed measured formation enthalpies by 0.06 eV per atom and volumes by 1.7% on average. Its competing phases and elements may have used any of our builds. Put on one zero, their energies agreed within 0.13 meV per atom in nine of ten, but about one magnetic run in fifty ended in another state."}}, "run_times": {"relaxation_and_ground_state": ["The learned potential PET-OMat, first guess at the structure, which DFT may not use (8 atoms): 10 s on 4 vCPUs (AMD EPYC).", "r²SCAN+rVV10 single point, 12 runs: from 9 s (8 atoms, 75 k-points, spin-polarised) to 46 s (16 atoms, 36 k-points, spin-polarised, light settings) on 4 vCPUs (AMD EPYC), summing to 4.8 min.", "r²SCAN+rVV10 single point, 8 runs (spin-polarised): from 16 s (16 atoms, 72 k-points, light settings) to 39 s (16 atoms, 216 k-points) on 16 vCPUs, summing to 3.0 min.", "r²SCAN+rVV10 relaxation, 14 runs: from 10 s (8 atoms, 432 k-points, 4 steps) to 2.1 min (16 atoms, 216 k-points, spin-polarised, 9 steps) on 16 vCPUs, summing to 11 min.", "r²SCAN+rVV10 single point with band energies (16 atoms, 216 k-points, bands at 65 k-points, spin-polarised): 72 s on 16 vCPUs (AMD EPYC).", "r²SCAN+rVV10 single point with density of states (16 atoms, 75 k-points, 600-point k-mesh for the density of states, spin-polarised): 40 s on 16 vCPUs (AMD EPYC).", "r²SCAN+rVV10+SOC single point with density of states (16 atoms, 75 k-points, 600-point k-mesh for the density of states): 1.8 min on 16 vCPUs (AMD EPYC).", "Together these used 5.0 vCPU-hours."]}}